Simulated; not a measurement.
{"property": "core-level binding energies and their shifts (XPS)", "surface": "bare GaAs(110)", "species": "C4F6 (hexafluorobutadiene), adsorbed whole. 1 of its C is bonded to 1 As of the surface; 1 of its C is bonded to 1 Ga of the surface.", "structure_from": "r²SCAN+rVV10 in our DFT code relaxed it, after a search with a learned potential. It's the lowest structure found in which the adsorbate stays whole, and its reactions, which may lead lower, weren't searched for. In that functional it lies at -1.14 eV from the clean slab and the free adsorbate.", "series": ["Core levels after adsorption of the fluorocarbons on bare GaAs(110), changing the carbon frame", "Core levels after adsorption of C4F6 on the bare (110) faces of zinc-blende semiconductors, changing the compound"], "slab": "The slab was cut from the bulk crystal, with 5 atomic layers and a bare, relaxed back. The lowest 2 are held. Here its cell has 30 Ga, 30 As, 6 F and 4 C in all, on 1.35 nm², which makes 0.74 of the added species per nm².", "definition": "A binding energy is the energy that takes one electron out of that atom's core shell, with the other electrons relaxed and the nuclei held, as in the main line of an X-ray photoelectron spectrum (XPS). It counts from the clean face's vacuum level, with the substrate's own lines held where they are on the clean face, as spectra are aligned in practice. A measured spectrum counts from the sample's Fermi level, and so lies several eV lower, so it's the distances between the lines here, the substrate's included, that compare with one. A shift is this line less the other, so that a positive one is a higher binding energy. Its initial-state part is the change in the depth of the shell's Kohn–Sham level without a hole, and its final-state part is the rest, which is negative where the hole is better screened. Satellites, multiplets and vibrations are left out.", "method": "Plane-wave PAW DFT in VASP 6.6.1, in r²SCAN, HSE06 and PBEsol, all on that one structure, with a cutoff of 450 eV, real-space projectors, Gaussian smearing of 0.05 eV, a shifted 2×2 mesh, and the Coulomb kernel cut off across the vacuum. The PAW files are Ga_d, As_GW, F and C. Each energy is the difference of two self-consistent total energies, with and without the hole (ΔSCF). The hole is spherical and has no spin, and the rest of the core is frozen. The runs have no spin. The electron leaves the slab. Our own classical correction turns the thin slab, with a hole in every cell, into a thick solid with one hole. It treats the hole as a charge in a layered dielectric (after Komsa and Pasquarello, Phys. Rev. Lett. 110, 095505, 2013), whose permittivity is the slab's own answer to a field in r²SCAN. With a hole the bands' fillings are held, with few or no empty bands, so VASP's warnings of too few bands and of their order are expected. The energy is minimised until a step gains under 3 meV, or for at most 16 steps (twice, if those still gain over 30), in PBEsol from the ground state's orbitals, and then in each other functional from the last one's. That aims at the state which grows out of the ground state, though where the hole pulls an empty level down, electrons can drift into it. HSE06 took one point of that mesh, plus r²SCAN's change from there to the whole mesh. Charges are Bader's, from critic2, and count the hole's own. They're only a rough guide to a shift, since a hole makes its atom's basin swell, and the border between two atoms of one element moves easily. So a species' gain of Bader electrons overstates what the hole draws from the slab, most of all where its atom is bonded to the surface. A bond here is a distance within about 0.4 Å of the sum of two covalent radii.", "scale": "The calculation gives only differences, so each functional is made to match one measured line of each element, which no shift depends on: C 1s at 290.84 eV in CH4 gas (as given by Wang and Chong, 2025); F 1s at 694.31 eV in HF gas (as given by Beach, 1985); Ga 2p3/2 at 1116.4 eV from the Fermi level in gallium (as given by the X-Ray Data Booklet), with HSE06 made to match r²SCAN on GaMe3 gas instead; As 3d5/2 at 41.7 eV from the Fermi level in arsenic (as given by the X-Ray Data Booklet), with HSE06 made to match r²SCAN on AsH3 gas instead. ", "known_errors": "Our lab check was on bare and ended faces of Si, Ge, diamond and SiC, small organic molecules on Si and Ge, and bare III–V faces. r²SCAN missed 31 measured shifts between two lines of one element in one sample by 0.12 eV on average, or 25% of their mean size (HSE06 by 0.12 eV and PBEsol by 0.14 eV), and by 0.6 at most, and had the right sign in 24 of the 25 of 0.2 eV or more. It missed 6 distances between lines of unlike elements by 0.17 eV on average, or 0.06% (HSE06 by 0.16 eV and PBEsol by 0.24 eV), and by 0.3 at most. In a change of those from one species or surface to another it missed by 0.23 eV, or 25% of the changes' mean size. That met our own marks. It had no case like this one, with such a species on this sort of substrate, so these values' errors may be larger. The scale of Ga and As is set in a metallic crystal, and carries over to other materials less well. On such scales r²SCAN's binding energies of gases were off from measurements by -0.1 to +0.1 eV for Sn, -1.2 to -0.3 eV for Ti, -1.1 to -0.3 eV for Cr, +0.3 to +0.4 eV for Fe and +0.2 to +0.9 eV for Co (at most 0.3%), and no other element was tested. A distance between such a line and another element's has that error too, and shifts between like compounds should be surer. On the molecules by which we chose the PAW files, r²SCAN's shifts differed on average from those of all-electron PySCF, whose whole core relaxes, by 0.05 eV for C (1%; 10 molecules; 0.03 eV in the final-state part alone), 0.03 eV for F (3%; 8 molecules; 0.01 eV in the final-state part alone), 0.04 eV for Ga (2%; 4 molecules; 0.29 eV in the final-state part alone) and 0.07 eV for As (3%; 3 molecules; 0.03 eV in the final-state part alone). In tests on a few insulators and semiconductors, a line moved by 0.03 eV on average and 0.16 at most with the holes twice as far apart, at the same coverage (21 holes, in PBEsol); by 0.03 eV on average and 0.10 at most with a thicker slab (9 holes, in PBEsol); by 0.01 eV on average and 0.08 at most with a finer k-mesh (15 holes, in PBEsol); by 0.03 eV on average and 0.13 at most with a cutoff of 600 eV and exact projectors (9 holes, in r²SCAN). Between our thin slabs of one compound, the distance of the substrate's own lines from each other varies by up to about 0.4 eV (0.7 in SrTiO₃). No shift of a surface species from a free molecule was checked against measurements, and such a one also has the error of the face's vacuum level. The lines are for this coverage, and include the field of the species in the other cells. In three PBEsol tests outside metals, a quarter of the coverage moved a line by 0.14 to 0.37 eV, or 14 to 27% of the species' change to the vacuum level. A line also depends on its structure: bonds 0.02 Å shorter moved one molecule's Hf 4f by 0.22 eV.", "substrate": {"about": "Its own lines are of a hole on one atom near the clean slab's middle, which is only 4 Å under its outermost atoms, moved by their initial-state shifts to the mean of that element's atoms there.", "binding_energy_eV": {"Ga 2p3/2": {"r²SCAN": 1121.82, "HSE06": 1121.84, "PBEsol": 1121.66}, "As 3d5/2": {"r²SCAN": 45.7, "HSE06": 45.74, "PBEsol": 45.76}}, "electronic_permittivity_in_the_slab's_middle_in_r²SCAN": 11.6, "change_of_the_vacuum_level_from_the_clean_face's_in_r²SCAN_eV": 0.51}, "lines": [{"line": "C 1s", "atom": "C1", "which_is": "C in C4F6, bonded to 2 F and C, and to As of the surface", "atoms_like_it_with_itself": 1, "bond_lengths_ang": {"F": [1.37, 1.39], "C": [1.49], "surface As": [2.0]}, "height_over_the_clean_face's_outermost_heavy_atom_ang": 1.2, "binding_energy_eV": {"r²SCAN": 294.06, "HSE06": 294.23, "PBEsol": 293.91}, "shifts": [{"from": "free C4F6's C bonded to 2 F and C", "eV": {"r²SCAN": -2.04, "HSE06": -2.04, "PBEsol": -2.05}, "initial-state_part_in_r²SCAN_eV": 0.13, "final-state_part_in_r²SCAN_eV": -2.17}], "in_r²SCAN": {"bader_charge_without_and_with_the_hole_e": [0.96, 0.14], "species'_gain_of_bader_electrons_with_the_hole": 0.54, "correction_for_the_hole's_images_already_included_eV": 2.34}}, {"line": "F 1s", "atom": "F2", "which_is": "F in C4F6, bonded to C", "atoms_like_it_with_itself": 2, "bond_lengths_ang": {"C": [1.4]}, "height_over_the_clean_face's_outermost_heavy_atom_ang": 1.4, "binding_energy_eV": {"r²SCAN": 690.84, "HSE06": 690.8, "PBEsol": 690.85}, "shifts": [{"from": "free C4F6's F bonded to C (the mean of 2 such atoms, at 694.78 eV in r²SCAN)", "eV": {"r²SCAN": -3.94, "HSE06": -4.03, "PBEsol": -3.91}, "initial-state_part_in_r²SCAN_eV": -1.72, "final-state_part_in_r²SCAN_eV": -2.22}], "in_r²SCAN": {"bader_charge_without_and_with_the_hole_e": [-0.68, 0.02], "species'_gain_of_bader_electrons_with_the_hole": 0.26, "range_of_the_like_atoms'_initial-state_shifts_from_this_one_eV": [0.0, 0.06], "correction_for_the_hole's_images_already_included_eV": 2.42}}, {"line": "F 1s", "atom": "F3", "which_is": "F in C4F6, bonded to C", "atoms_like_it_with_itself": 4, "bond_lengths_ang": {"C": [1.37]}, "height_over_the_clean_face's_outermost_heavy_atom_ang": 1.5, "binding_energy_eV": {"r²SCAN": 691.65, "HSE06": 691.62, "PBEsol": 691.59}, "shifts": [{"from": "free C4F6's F bonded to C (the mean of 4 such atoms, at 694.24 eV in r²SCAN, which lie from 693.71 to 694.79)", "eV": {"r²SCAN": -2.6, "HSE06": -2.68, "PBEsol": -2.64}, "initial-state_part_in_r²SCAN_eV": -0.56, "final-state_part_in_r²SCAN_eV": -2.04}], "in_r²SCAN": {"bader_charge_without_and_with_the_hole_e": [-0.66, 0.04], "species'_gain_of_bader_electrons_with_the_hole": 0.32, "range_of_the_like_atoms'_initial-state_shifts_from_this_one_eV": [-0.05, 0.02], "correction_for_the_hole's_images_already_included_eV": 2.42}}, {"line": "C 1s", "atom": "C4", "which_is": "C in C4F6, bonded to 2 F and C, and to Ga of the surface", "atoms_like_it_with_itself": 1, "bond_lengths_ang": {"F": [1.36, 1.4], "C": [1.51], "surface Ga": [2.05]}, "height_over_the_clean_face's_outermost_heavy_atom_ang": 1.6, "binding_energy_eV": {"r²SCAN": 293.06, "HSE06": 293.2, "PBEsol": 293.04}, "shifts": [{"from": "free C4F6's C bonded to 2 F and C", "eV": {"r²SCAN": -3.03, "HSE06": -3.07, "PBEsol": -2.92}, "initial-state_part_in_r²SCAN_eV": -1.05, "final-state_part_in_r²SCAN_eV": -1.98}], "in_r²SCAN": {"bader_charge_without_and_with_the_hole_e": [0.89, 0.18], "species'_gain_of_bader_electrons_with_the_hole": 0.43, "correction_for_the_hole's_images_already_included_eV": 2.4}}, {"line": "C 1s", "atom": "C5", "which_is": "C in C4F6, bonded to F and 2 C", "atoms_like_it_with_itself": 2, "bond_lengths_ang": {"F": [1.34], "C": [1.34, 1.49]}, "height_over_the_clean_face's_outermost_heavy_atom_ang": 2.4, "doubt": "Its energy was slow to settle, probably as electrons drifted into a level that the hole pulls down. So every functional's value may include some or all of that transfer, and a measured line may be split, or lie higher. ", "binding_energy_eV": {"r²SCAN": 291.87, "HSE06": 291.98, "PBEsol": 291.86}, "shifts": [{"from": "free C4F6's C bonded to 2 C and F", "eV": {"r²SCAN": -2.29, "HSE06": -2.35, "PBEsol": -2.24}, "initial-state_part_in_r²SCAN_eV": -0.21, "final-state_part_in_r²SCAN_eV": -2.08}], "in_r²SCAN": {"bader_charge_without_and_with_the_hole_e": [0.54, -0.51], "species'_gain_of_bader_electrons_with_the_hole": 0.38, "range_of_the_like_atoms'_initial-state_shifts_from_this_one_eV": [0.0, 0.11], "correction_for_the_hole's_images_already_included_eV": 2.54}}, {"line": "Ga 2p3/2", "atom": "Ga6", "which_is": "surface Ga bonded to 3 As, and to C of the species", "atoms_like_it_with_itself": 1, "bond_lengths_ang": {"As": [2.43, 2.44, 2.49], "species C": [2.05]}, "height_over_the_clean_face's_outermost_heavy_atom_ang": -0.3, "binding_energy_eV": {"r²SCAN": 1121.69, "HSE06": 1121.72, "PBEsol": 1121.53}, "shifts": [{"from": "the substrate's own line", "eV": {"r²SCAN": -0.13, "HSE06": -0.12, "PBEsol": -0.13}, "initial-state_part_in_r²SCAN_eV": -0.36, "final-state_part_in_r²SCAN_eV": 0.23}], "in_r²SCAN": {"bader_charge_without_and_with_the_hole_e": [0.84, 0.82], "correction_for_the_hole's_images_already_included_eV": 2.17}}, {"line": "As 3d5/2", "atom": "As7", "which_is": "surface As bonded to 3 Ga, and to C of the species", "atoms_like_it_with_itself": 1, "bond_lengths_ang": {"Ga": [2.44, 2.45, 2.49], "species C": [2.0]}, "height_over_the_clean_face's_outermost_heavy_atom_ang": -0.5, "binding_energy_eV": {"r²SCAN": 46.44, "HSE06": 46.52, "PBEsol": 46.43}, "shifts": [{"from": "the substrate's own line", "eV": {"r²SCAN": 0.75, "HSE06": 0.79, "PBEsol": 0.67}, "initial-state_part_in_r²SCAN_eV": 0.38, "final-state_part_in_r²SCAN_eV": 0.37}], "in_r²SCAN": {"bader_charge_without_and_with_the_hole_e": [-0.23, -0.33], "correction_for_the_hole's_images_already_included_eV": 2.17}}], "agreement_of_the_functionals": {"shifts_whose_sign_they_agree_on": 7, "shifts_whose_sign_they_disagree_on": 0, "their_mean_span": "0.09 eV, or 4% of the shifts' mean size"}, "clean_face's_top_atoms'_binding_energies_in_r²SCAN_eV": ["As bonded to 3 Ga, 0.0 Å deep: 45.49", "Ga bonded to 3 As, 0.7 Å deep: 1122.11"], "structure": {"about": "In Å, with z along the outward normal. The atoms with lines are numbered, and the rest of the species and the slab's nearest atoms follow.", "cell_ang": [[11.98, 0.0, 0.0], [0.0, 11.295, 0.0], [0.0, 0.0, 23.0]], "atoms": ["C1 0.00 0.00 0.00", "F2 0.13 -3.59 0.25", "F3 -1.26 0.41 0.34", "C4 1.38 -2.97 0.38", "C5 0.64 -0.63 1.19", "Ga6 2.06 -2.37 -1.45", "As7 -0.06 -1.08 -1.69", "F 2.20 -3.90 0.96", "C 1.22 -1.83 1.36", "F 1.74 -2.07 2.56", "F 0.63 0.20 2.23", "F 0.69 1.17 -0.27", "As 3.91 -0.81 -1.17", "Ga -0.09 0.51 -3.53", "As 1.92 -3.86 -3.38", "Ga -2.27 -2.11 -1.85", "Ga 1.90 3.60 -1.84", "As -0.09 4.77 -1.16", "As -4.13 -0.81 -1.15", "As 1.95 1.80 -3.45"]}, "run_times": ["the ground state of a slab in VASP, in PBEsol and then r²SCAN, with its answer to a field (70 atoms): 1,016 s on 16 vCPUs (AMD EPYC).", "the ground state of a slab in VASP, in PBEsol and then r²SCAN and then HSE06 (70 atoms): 1,407 s on 16 vCPUs (AMD EPYC).", "a core hole of a slab in VASP, in PBEsol and then r²SCAN, 7 runs (70 atoms): 356 to 567 s each on 16 vCPUs (AMD EPYC, Intel Xeon).", "a core hole of a slab in VASP, in PBEsol and then r²SCAN and then HSE06, 7 runs (70 atoms): 729 to 1,305 s each on 16 vCPUs (AMD EPYC, Intel Xeon)."]}